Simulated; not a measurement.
{"formula": "TlLaGeSe4", "space_group": "Pbca", "property": "point defect", "of": {"defect": "Ge vacancy"}, "method": {"name": "r²SCAN+rVV10 supercell at one k-point, searched from several starting structures in PBEsol, corrected for its size, and set against HSE06's band edges", "program": "VASP 6.6.1, with our DFT code for the band edges and the permittivity, and pydefect 0.10.1 for the correction"}, "notes": ["Charges from +2 to −4 were calculated, in a supercell of 112 atoms whose images lie 13.6 Å apart. There, at one mean-value k-point, away from Γ, VASP relaxed 54 defect structures with PBEsol, and then, with r²SCAN+rVV10, the best at each charge that the defect held. A relaxation stops, often at its first step in the second functional, once it is predicted to gain under 4 meV more in the first or 8 meV in the second, and that gain is counted. One that runs out of steps may have up to 50 meV left. The size correction (after Kumagai and Oba) uses a static permittivity taken as 14.4 to 19.1 by axis. In our DFT code's perturbation theory with r²SCAN a polar vibration is too near zero in frequency to fix the permittivity, and that vibration is taken as real and very soft.", "The remaining notes are on the crystal's structure and ground state.", "The gap in r²SCAN+rVV10 is typically 20 to 30% too narrow, by our tests.", "With spin–orbit coupling a gap in r²SCAN+rVV10 is usually too narrow, so it needn't be nearer the real one than the gap without."], "caution": "Some of these results are doubtful; see the notes after them.", "values": {"stable_charges": null, "transition_levels": null, "formation_energy_with_fermi_level_at_valence_band_top_eV": null, "formation_energy_with_fermi_level_in_mid_gap_eV": null}, "structure": {"cell": {"a": 7.132, "b": 19.116, "c": 11.54}, "sites": [["Tl", "8c", 0.1695, 0.1969, 0.2476], ["La", "8c", 0.2277, 0.0664, 0.8935], ["Ge", "8c", 0.2158, 0.1134, 0.5564], ["Se", "8c", 0.0331, 0.685, 0.0015], ["Se", "8c", 0.0726, 0.5844, 0.4069], ["Se", "8c", 0.0932, 0.6605, 0.7031], ["Se", "8c", 0.1232, 0.0047, 0.6411]], "relaxed_in": "r²SCAN+rVV10", "starting_structure": "a measured one from the Crystallography Open Database"}, "ground_state": {"method": "r²SCAN+rVV10", "program": "our DFT code", "energy_above_hull_meV_per_atom": 0, "magnetic_order": "none"}, "notes_on_the_results": {"notes": ["The band edges are HSE06's, by our DFT code, 2.0 eV apart. Aligned by the mean electrostatic potential, HSE06's valence-band top lies 0.20 eV below r²SCAN+rVV10's, and its conduction-band bottom 0.18 eV above r²SCAN+rVV10's, whose gap is 1.61 eV with the supercell's settings. These values leave out spin–orbit coupling, which narrows the ground state's gap by 0.13 eV. Unless it is said below, a deep level stays put while those edges move, so its depth changes by that edge's shift.", "The defect's levels aren't settled, since at a charge of −1 the whole cell rearranged. Started from the same rearrangement, the perfect supercell gains nothing that matters in PBEsol, so the rearrangement is the defect's own, and reaches too far for this cell.", "The study goes on without counting those runs of the defect, so none of the numbers below is settled. That leaves no calculated state at a charge of −1, though one there may be stable. It may lie far lower, so any formation energy below may be far too high, and any charge beyond those that were calculated is a guess. As the Fermi level rises through the gap, the defect's charge goes from +2 to 0, then −2, then −4. (+2/0) lies 0.46 eV above the valence-band top and 1.53 eV below the conduction-band bottom. It takes more than one electron at once (negative U), and there the charge +1 lies 0.33 eV higher. (0/−2) isn't settled: at a charge of −1, a state that holds its hole may be missing. Whatever that state's energy, the charges 0 and −2 cross 0.85 eV above the valence-band top and 1.14 eV below the conduction-band bottom. The charge of 0 may not be stable at all, since the state at a charge of −1 may lie lower. (−2/−4) lies 1.58 eV above the valence-band top and 0.41 eV below the conduction-band bottom. It takes more than one electron at once (negative U), and there the charge −3 lies 0.12 eV higher with its hole self-trapped (and its self-interaction taken out).", "At a charge of −4, one Tl atom nearby moves 1.0 Å towards the site, and then has 5 Se at 3.00 to 3.63 Å and 2 Tl at 3.61 Å, while 4 other Tl atoms move 0.6 to 0.8 Å. At a charge of −2, one Se atom nearby moves 1.1 Å towards the site, and then has 1 Se at 2.44 Å, while 4 other Se atoms move 0.6 to 0.7 Å. At a charge of 0, one Se atom nearby moves 1.7 Å towards the site, and then has 1 Se at 2.40 Å, while one other Se atom moves 0.8 Å away from the site, and 4 atoms have between them formed 2 Se–Se bonds of 2.41 Å. At a charge of +2, one Se atom nearby moves 2.3 Å, into the empty site, and then has 3 Se at 2.36 to 2.47 Å.", "Formation energy, not settled: 1.26 eV with the Fermi level in mid-gap (0.63 eV at the valence-band top and −1.55 eV at the conduction-band bottom), under the conditions of growth that favour the defect most, with a chemical potential, counted from the element at 0 K, of −0.96 eV for Ge, in equilibrium with solid LaSe₂ from the Materials Project and solid Tl₂GeSe₄ (structure by analogy). Under the conditions that favour it least, it costs 0.96 eV more. Where the energy is below zero, the defect would form until it had moved the Fermi level.", "At a charge of +2 the defect can capture an electron from the conduction-band bottom, which frees 1.21 eV. Its luminescence isn't settled, since its levels aren't, so these numbers are only for information. The atoms then rearrange, by 38.6 amu^½ Å in mass-weighted distance, and give 0.49 eV to phonons, so the emission peaks at 0.71 eV. Of that relaxation, 0.10 eV is the correction for the cell's size, mostly for the ions' polarisation beyond it. The motion and its forces are only those within the cell. An atom moves by 1.5 Å or more, so that distance is too long if a like site lies nearer. By the forces that set off that motion, the phonons' mean energy is 14 meV, and so the Huang–Rhys factor is 36. That makes the band 0.19 eV wide at half its height in the cold, and 0.38 eV at 300 K. The two states' parabolas cross 0.26 eV up, which is the classical barrier to capture without light. Any error in HSE06's gap passes into these energies. This capture is at the level (+2/+1), 0.78 eV above the valence-band top and 1.21 eV below the conduction-band bottom. That isn't among the levels above, since the state at a charge of +1 misses being stable by 0.33 eV where it comes nearest. In that state, with one unpaired electron and 81% of the atoms' spin on four Se, one Se atom nearby moves 2.5 Å, into the empty site, and then has 3 Se at 2.40 to 2.61 Å.", "At a charge of 0 and −1 at least one starting structure didn't settle, or rearranged the whole cell, and is left out. At a charge of −2 or above, the vacancy's holes can bond the anions around it in many ways. So further starting structures brought those anions together, or moved one towards the empty site. The most promising new structures, if any, were also relaxed in r²SCAN+rVV10, and count where it finds them clearly lower. A still lower one isn't ruled out.", "These further numbers aren't settled. A state at a charge of −1 isn't counted, since the whole cell rearranged. If it is counted, then by r²SCAN+rVV10's own states, at +2, +1, 0, −1, −2, −3 and −4, without the trapped one, the metastable (−1/−2) lies 0.50 eV above the valence-band top, and the uncounted state at a charge of −1 misses being stable by 0.35 eV.", "At a charge of +2 it has in effect become Se on Ge's site beside a vacancy of Se. No barrier to that change was calculated, so a plain vacancy may persist, with other levels. Only the nearest neighbours are listed, so longer bonds may be left out.", "The remaining notes are on the crystal's structure and ground state.", "The ground state's band edges weren't searched for again with spin–orbit coupling, so its gap with that may be too wide."], "on_the_method": {"known_error": "This sort of defect wasn't checked systematically, but donors' levels deeper than 0.1 eV were 0.4 eV from measured ones on average, and anion vacancies' 0.6 eV; formation energies were 0.5 eV off for Schottky and Frenkel pairs, nearly all in halides, and a like calculation of neutral oxygen vacancies was 0.8 eV off."}}, "run_times": {"this_property": ["Our DFT code, r²SCAN single point (56 atoms, 6 k-points): 1.7 min on 4 vCPUs (Intel Xeon).", "Our DFT code, r²SCAN single point (56 atoms, 30 k-points): 59 s on 16 vCPUs (Intel Xeon).", "Our DFT code, r²SCAN single point with band energies, 5 runs (56 atoms): from 33 s (6 k-points, bands at 23 k-points) to 1.8 min (6 k-points, bands at 42 k-points) on 16 vCPUs, summing to 4.8 min.", "Our DFT code, HSE06 single point with band energies (56 atoms, 4 k-points, bands at 3 k-points): 17 min on 32 vCPUs (Intel Xeon).", "Our DFT code, r²SCAN DFPT Γ-point phonons, permittivity and Born charges with their ground state (56 atoms, 12 k-points, further k-points of its own for the field's response): 16 min on 16 vCPUs (Intel Xeon).", "pydefect, finite-size charge corrections, 61 runs: 2 to 4 s each on 4 vCPUs, summing to 2.6 min.", "Its runs, timed or not, include those on the perfect crystal, and any on an element, but not those behind its hull of competing phases."]}}